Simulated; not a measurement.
{"formula": "LaYGe2", "space_group": "Amm2", "property": "plasma frequency and Fermi velocity", "method": {"name": "r²SCAN", "program": "The DFT code and BoltzTraP2 26.3.1", "known_error": "In our tests on 28 metals, its plasma frequencies missed the measured ones by 13% in the median and were mostly too high, most of all in the magnets Fe and FeSn, at 1.7 and 2.6 times the measured."}, "notes": ["BoltzTraP2 interpolated the bands from 347 irreducible k-points. The sums over the Fermi surface are at 300 K, without spin–orbit coupling. The plasma frequency is Drude's, unscreened. All electrons are taken to have one mean free path λ, which isn't calculated. Correlations that make electrons heavier are left out.", "These are the figures of the magnetic order that is given, and can change much with that order."], "caution": "The crystal's structure or ground state is in some doubt; see the notes after the results.", "values": {"plasma_frequency_eV": 3.19, "rms_fermi_velocity_1e5_m_per_s": 4.24, "resistivity_times_mean_free_path_1e-16_ohm_m2": 21.5, "lowest_plasma_frequency_eV": 1.89, "highest_plasma_frequency_eV": 4.53, "resistivity_times_mean_free_path_along_best_axis_1e-16_ohm_m2": 10.6, "resistivity_times_mean_free_path_along_worst_axis_1e-16_ohm_m2": 58.0, "spin_polarisation_of_current_percent": 9}, "structure": {"cell": {"a": 4.057, "b": 4.448, "c": 11.098}, "sites": [["La", "2a", 0, 0, 0], ["Y", "2b", 0.5, 0, 0.2757], ["Ge", "2a", 0, 0, 0.7243], ["Ge", "2b", 0.5, 0, 0.5636]], "relaxed_in": "r²SCAN", "starting_structure": "a calculated one from the Alexandria database"}, "ground_state": {"method": "r²SCAN", "program": "dft", "energy_above_hull_meV_per_atom": 50, "magnetic_order": "ferromagnetic", "kind_of_order_is_decided_in_this_method": false}, "notes_on_the_results": {"notes": ["The plasma frequency is 4.53 eV along a, 2.52 along c and 1.89 along b, with a root mean square of 3.19.", "The resistivity times λ is 10.6 × 10⁻¹⁶ Ω m² along a, 35.7 along c and 58.0 along b, with a harmonic mean of 21.5.", "The mean plasma frequency is 2.35 eV for the majority spin and 2.15 eV for the minority spin, which add in squares. In these sums the two spins have 0.28 and 0.26 states per eV and atom, with root-mean-square velocities of 4.33 and 4.15 × 10⁵ m/s. With one relaxation time, the current's spin polarisation is 9%, in favour of the majority spin.", "The remaining notes are on the crystal's structure and ground state.", "The magnetic order is undecided, since a rougher run with opposed spins, which are slight within the atomic spheres, ended near or below parallel spins and wasn't followed up. DFT often gives a metal weak moments that the real one lacks, so this one's may not be real."]}, "run_times": {"this_property": ["r²SCAN single point with band energies, 3 runs (4 atoms, 2,048 k-points, spin-polarised): from 35 s (bands at 320 k-points) to 38 s (bands at 150 k-points) on 16 vCPUs (AMD EPYC), summing to 1.8 min.", "BoltzTraP2, band interpolation and Boltzmann transport, 2 runs (4 atoms, 6 bands): 6 s (150 irreducible k-points) and 7 s (347 irreducible k-points) on 4 vCPUs (AMD EPYC).", "Together these used 30 vCPU-minutes."]}}